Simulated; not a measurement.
{"formula": "Mg2Ga2Se2S3", "space_group": "P-3m1", "property": "relaxed structure and formation energy", "method": {"name": "r²SCAN+rVV10", "program": "dft", "known_error": "On layered crystals in our tests, it missed measured formation enthalpies by 0.08 eV per atom and volumes by 1.9% on average. Its competing phases and elements may have used one too. Put on one zero, their energies agreed within 0.13 meV per atom in nine of ten, but about one magnetic run in fifty ended in another state."}, "notes": ["The hull is built from a list of measured and predicted phases of these elements, in the same method. Most of those were relaxed by a learned potential and then loosely by DFT, which in a few left the potential's cell as it was.", "A label such as S1 counts that element's sites, in the structure's order.", "The formation energy is relative to hcp Mg, α-Ga, trigonal Se and orthorhombic S₈.", "Our list of phases has no other structure of this formula, so none was compared.", "The gap in r²SCAN+rVV10 is typically 20 to 30% too narrow, by our tests."], "values": {"formation_energy_eV_per_atom": -1.182, "energy_above_hull_meV_per_atom": 2, "cohesive_energy_eV_per_atom": 3.89, "band_gap_eV": 1.99, "gap_is_direct": true, "least_direct_gap_eV": 1.99, "density_g_per_cm3": 3.83, "volume_Å3_per_atom": 21.32, "magnetic_order": "none", "dimensions_of_bonding": 2, "is_polar": false, "nearest_neighbours_Å": {"Ga–S": 2.18, "Ga–Se": 2.45, "Mg–S": 2.54}, "neighbours": {"Mg": "6 S (3 at 2.54 and 3 at 2.65 Å) [MgS₆ octahedron, angles 86 to 96°]", "Ga": "1 S at 2.18 Å and 3 Se at 2.45 Å [GaSSe₃ tetrahedron, angles 101 to 117°]", "Se": "3 Ga at 2.45 Å", "S1": "6 Mg at 2.65 Å", "S2": "1 Ga at 2.18 Å and 3 Mg at 2.54 Å"}, "shortest_distances_of_other_pairs_Å": {"Mg–Mg": 3.71, "Ga–Ga": 3.78}, "lowest_mixture_of_other_formulas": [{"formula": "Mg3Ga4Se4S5", "space_group": "P-3m1", "share_of_atoms": 0.889, "formation_energy_eV_per_atom": -1.119, "structure_is_from": "our own calculations"}, {"formula": "MgS", "space_group": "Fm-3m", "share_of_atoms": 0.111, "formation_energy_eV_per_atom": -1.699, "structure_is_from": "the Materials Project"}], "energy_above_that_mixture_meV_per_atom": 2}, "structure": {"cell": {"a": 3.777, "c": 15.534}, "sites": [["Mg", "2d", "1/3", "2/3", 0.0964], ["Ga", "2d", "1/3", "2/3", 0.6789], ["Se", "2d", "1/3", "2/3", 0.3934], ["S", "1a", 0, 0, 0], ["S", "2d", "1/3", "2/3", 0.8193]], "relaxed_in": "r²SCAN+rVV10", "before_relaxation": {"source": "a calculated one, made by putting other elements into a structure from the Materials Project or the Crystallography Open Database and relaxing it with the learned potential PET-OMat", "space_group": "P-3m1", "cell": {"a": 3.829, "c": 16.303}, "sites": [["Mg", "2d", "1/3", "2/3", 0.092], ["Ga", "2d", "1/3", "2/3", 0.6927], ["Se", "2d", "1/3", "2/3", 0.3779], ["S", "1a", 0, 0, 0], ["S", "2d", "1/3", "2/3", 0.8281]]}}, "notes_on_the_results": {"notes": ["DFT reaches this structure both by itself and after a learned potential has taken the relaxation's first steps. No distortion of lower symmetry was looked for, except any that an order of spins or orbitals brings, so the crystal may be unstable against one.", "Through its 6 S, Mg shares edges with 9 Mg, and corners with 3 Mg (Mg–S–Mg 180°) and 3 Ga. Through its 3 Se and 1 S, Ga shares corners with 3 Mg and 6 Ga (Ga–Se–Ga 101°).", "The strongest bonds, judged by their lengths, form layers, and the shortest contact between those is Se–Se at 3.97 Å.", "No moments survive from a start with parallel spins.", "The band gap is direct, at Γ."]}, "run_times": {"relaxation_and_ground_state": ["The learned potential PET-MAD, first guess at the structure, which DFT may not use (9 atoms): 11 s on 4 vCPUs (AMD EPYC).", "r²SCAN+rVV10 single point, 2 runs (9 atoms, 72 k-points, spin-polarised): 7 to 16 s each on 4 vCPUs (Intel Xeon).", "r²SCAN+rVV10 relaxation, 3 runs (9 atoms): from 5 s (36 k-points, 7 steps) to 19 s (72 k-points, 7 steps) on 4 vCPUs, summing to 33 s.", "r²SCAN+rVV10 single point with band energies (9 atoms, 72 k-points, bands at 38 k-points): 5 s on 16 vCPUs (Intel Xeon).", "r²SCAN+rVV10 single point with band energies (9 atoms, 72 k-points, bands at 3 k-points): 12 s on 4 vCPUs (Intel Xeon Platinum 8488C).", "Together these used 6.6 vCPU-minutes."]}}